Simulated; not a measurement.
{"formula": "RhPdSn6", "space_group": "C2/m", "property": "Mössbauer parameters", "of": {"nucleus": "119Sn"}, "method": {"name": "r²SCAN", "program": "dft", "known_error": "In our tests its isomer shifts missed 27 measured ones by 0.12 mm/s on average, and its splittings were typically a quarter off, and too large for tin(II)."}, "notes": ["The parameters are for atoms at rest. Velocities are for the γ ray of 23.87 keV. The splitting has the sign of eQVzz, for the excited level's tabulated quadrupole moment Q of −132 mb (Stone, IAEA, INDC(NDS)-0833, 2021). A site's number counts its element's sites in the structure's order.", "The isomer shift is against CaSnO₃ or SnO₂, from the density at the nucleus by a straight line that is fitted to the measured shifts of 27 sites. How well it ranks similar crystals hasn't been tested.", "Spin–orbit coupling is left out, which can move the gradients at and beside Sn. In our tests it moved some heavy elements' by next to nothing, and Bi's in Bi₂Se₃ by over half.", "The remaining notes are on the crystal's structure and ground state.", "r²SCAN puts grey tin, the reference for Sn, about 0.1 eV per atom too far below white tin, the metal (against the real difference in Mehl et al., arXiv:2010.07168). So a metal's formation energy can be about 0.1 eV too high for each Sn atom, as our fit to measured intermetallics also finds, with a wide scatter. That changes its energy above the hull only where elemental Sn is a competing phase."], "structure": {"cell": {"a": 13.327, "b": 4.541, "c": 7.864, "beta": 126.33}, "sites": [["Rh", "2a", 0, 0, 0], ["Pd", "2d", 0, 0.5, 0.5], ["Sn", "4i", 0.0944, 0, 0.7645], ["Sn", "4i", 0.2489, 0, 0.257], ["Sn", "4i", 0.4121, 0, 0.748]], "relaxed_in": "r²SCAN", "starting_structure": "a calculated one from the Alexandria database"}, "values": {"sites": {"Sn1": {"isomer_shift_mm_per_s": 2.27, "quadrupole_splitting_mm_per_s": 0.4, "Vzz_1e21_V_per_m2": -4.83, "asymmetry": 0.1, "Vzz_axis": "towards a neighbouring Rh"}, "Sn2": {"isomer_shift_mm_per_s": 2.29, "quadrupole_splitting_mm_per_s": 1.38, "Vzz_1e21_V_per_m2": -16.7, "asymmetry": 0.05, "Vzz_axis": "along its bonds to Pd and Rh"}, "Sn3": {"isomer_shift_mm_per_s": 2.14, "quadrupole_splitting_mm_per_s": -0.43, "Vzz_1e21_V_per_m2": 4.87, "asymmetry": 0.58, "Vzz_axis": "at 85° to its shortest bond (to Rh)"}}, "mean_isomer_shift_mm_per_s": 2.23}, "ground_state": {"method": "r²SCAN", "program": "dft", "energy_above_hull_meV_per_atom": 84, "magnetic_order": "none"}, "notes_on_the_results": {"notes": ["By Löwdin's projections, Sn1's valence shell holds 1.51 s and 2.52 p electrons, of which the p orbital along the axis of Vzz holds 0.86 electrons, and the two across it 0.83 each on average; Sn2's valence shell holds 1.46 s and 2.43 p electrons, of which the p orbital along the axis of Vzz holds 0.89 electrons, and the two across it 0.77 each on average; Sn3's valence shell holds 1.46 s and 2.54 p electrons, of which the p orbital along the axis of Vzz holds 0.83 electrons, and the two across it 0.85 each on average. These counts move charge from anions to cations, so they compare only between sites with like neighbours, and to about 0.03 electron. In our tests an imbalance of under 0.2 electron followed the gradient poorly. In a few test crystals an s electron was worth about +3.6 mm/s of shift, and a p electron −0.4."]}, "run_times": {"this_property": ["r²SCAN single point with electric field gradients, 2 runs (8 atoms): 13 s (980 k-points) and 22 s (2,268 k-points) on 16 vCPUs (AMD EPYC).", "r²SCAN single point (8 atoms, 540 k-points): 13 s on 16 vCPUs (AMD EPYC).", "Together these used 13 vCPU-minutes."]}}